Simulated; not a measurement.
{"formula": "Cs2KCeBr6", "space_group": "Fm-3m", "property": "band gap", "method": {"name": "HSE06, without phonons or spin–orbit coupling", "program": "dft", "known_error": "We have no test on such magnets, and in our tests on 44 magnetic insulators of 3d metals HSE06 missed the measured gap by 0.7 eV on average."}, "notes": ["The remaining notes are on the crystal's structure and ground state.", "r²SCAN+U can choose the wrong magnetic order, or give one to a crystal that really has none."], "caution": "The crystal's structure or ground state is in some doubt; see the notes after the results.", "structure": {"cell": {"a": 12.003}, "sites": [["Cs", "8c", 0.25, 0.25, 0.25], ["K", "4a", 0, 0, 0], ["Ce", "4b", 0.5, 0.5, 0.5], ["Br", "24e", 0.2591, 0, 0]], "relaxed_in": "r²SCAN+U (U = 1 eV on Ce)", "starting_structure": "a calculated one from the Materials Project"}, "values": {"band_gap_eV": 4.72, "gap_type": "direct", "valence_top_at": "Γ", "conduction_bottom_at": "Γ", "least_direct_gap_eV": 4.72, "sizes_of_the_largest_moments_within_atomic_spheres_μB": {"Ce": 0.99}}, "ground_state": {"method": "r²SCAN+U", "program": "dft", "energy_above_hull_meV_per_atom": 27, "band_gap_eV": 2.14, "magnetic_order": "ferromagnetic", "kind_of_order_is_decided_in_this_method": false}, "notes_on_the_results": {"notes": ["Both edges belong to the majority spin.", "The valence bands are as high at W, to within 0.01 eV.", "The remaining notes are on the crystal's structure and ground state.", "The magnetic order is undecided, since the lowest states are too close to rank with confidence. The spins lie 8.5 Å or more apart and hardly couple, so they would be paramagnetic at all but the lowest temperatures."]}, "run_times": {"this_property": ["HSE06 single point with band energies (10 atoms, 16 k-points, bands at 2 k-points, spin-polarised): 1.8 min on 16 vCPUs (Intel Xeon)."]}}